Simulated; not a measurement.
{"formula": "Ti3AlC2", "space_group": "P6_3/mmc", "property": "relaxed structure and ground state", "method": {"name": "RPBE", "program": "dft", "in_general": "The crystal is relaxed with density functional theory in a plane-wave PAW code, using RPBE, a GGA functional, with spin. DFT starts from a learned potential's guess (PET-MAD or PET-OMat) where that lies near the starting structure, and from the starting structure too where the guess goes far. A few collinear magnetic orders are tried wherever a moment survives, and the relaxation keeps the starting symmetry unless such an order lowers it. All this is at 0 K, for perfectly ordered crystals, without zero-point energy, spin–orbit coupling, a Hubbard U or long-range dispersion forces."}, "values": {"volume_Å3_per_atom": 13.02, "density_g_per_cm3": 4.14, "formation_energy_eV_per_atom": -0.746, "band_gap_eV": 0.0, "magnetic_order": "none"}, "structure": {"cell": {"a": 3.098, "c": 18.798}, "sites": [["Ti", "2a", 0, 0, 0], ["Ti", "4f", "1/3", "2/3", 0.1266], ["Al", "2b", 0, 0, 0.25], ["C", "4f", "1/3", "2/3", 0.5693]], "relaxed_in": "RPBE", "starting_structure": "a calculated one from the Materials Project", "before_relaxation": {"space_group": "P6_3/mmc", "cell": {"a": 3.072, "c": 18.624}, "sites": [["Ti", "2a", 0, 0, 0], ["Ti", "4f", "1/3", "2/3", 0.1274], ["Al", "2b", 0, 0, 0.25], ["C", "4f", "1/3", "2/3", 0.5695]]}}, "notes_on_the_results": {"notes": ["Relaxed Ti₃AlC₂: space group P6_3/mmc, 12 atoms in the primitive cell, 13.02 Å³ per atom, 4.14 g/cm³", "Neighbours: Ti1 has 6 C at 2.21 Å and 12 Ti (6 at 2.98 and 6 at 3.10 Å) [TiC₆ octahedron]. Ti2 has 3 C at 2.09 Å, 3 Al at 2.93 Å and 9 Ti (3 at 2.98 and 6 at 3.10 Å). Al has 6 Ti at 2.93 Å and 6 Al at 3.10 Å [anticuboctahedron]. C has 6 Ti (3 at 2.09 and 3 at 2.21 Å) [CTi₆ octahedron, angles 88 to 96°].", "Formation energy: −0.746 eV per atom, from hcp Ti (space group P6_3/mmc), fcc Al (space group Fm-3m) and graphite (space group P6_3/mmc).", "Magnetism: no moments. No lower state came from starting with parallel spins.", "Band gap (RPBE): none, so it is a metal. The density of states at the Fermi level, averaged over about 0.1 eV, is 0.31 per eV per atom."]}, "run_times": {"this_calculation": ["RPBE single point, 5 runs (12 atoms): from 9 s (242 k-points, light settings) to 19 s (242 k-points, spin-polarised, light settings) on 4 vCPUs (Intel Xeon), summing to 71 s.", "RPBE relaxation (12 atoms, 288 k-points, 6 steps): 21 s on 4 vCPUs (Intel Xeon).", "RPBE single point with band energies (12 atoms, 507 k-points, bands at 153 k-points): 45 s on 4 vCPUs (Intel Xeon).", "Together these used 9.1 vCPU-minutes."]}}